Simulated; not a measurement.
{"formula": "SrBiPuO6", "space_group": "P-31c", "property": "magnetic ground state among collinear orders", "method": {"name": "r²SCAN+U (U = 1 eV on Pu)", "program": "dft", "known_error": "Our tests don't give its error for the magnetic order of a compound of Np or Pu, and it can choose the wrong order, or give one to a crystal that really has none."}, "notes": ["The moments are spins alone, and a site's is that within a sphere whose radius is about 0.4 of its atom's shortest bond.", "The values with spin–orbit coupling rest on a further run, with no atom moved and the spins started along c. All the others leave it out. A small change in an actinide's spin doesn't show that the coupling matters little.", "The moments on plutonium are the spins alone, without the orbital moment, which opposes the spin and is usually as large or larger. The real moments on plutonium, and their order, may be quite different, or they may vanish.", "With spin–orbit coupling a gap in r²SCAN+U is usually too narrow, so it needn't be nearer the real one than the gap without."], "caution": "Some of these results are doubtful; see the notes after them.", "structure": {"cell": {"a": 5.867, "c": 9.987}, "sites": [["Sr", "2b", 0, 0, 0], ["Bi", "2c", "1/3", "2/3", 0.25], ["Pu", "2d", "2/3", "1/3", 0.25], ["O", "12i", 0.0419, 0.3844, 0.64]], "relaxed_in": "r²SCAN+U (U = 1 eV on Pu)", "starting_structure": "a calculated one from the Alexandria database"}, "values": {"magnetic_order": "antiferromagnetic", "kind_of_order_is_decided_in_this_method": true, "net_moment_μB_per_formula_unit": 0.0, "site_moments_μB": {"Pu": [1.29, -1.29], "O": [0.08, -0.08]}, "with_spin_orbit": {"sizes_of_spin_moments_μB": {"Pu": 1.16}}, "without_it_on_the_same_k_points": {"sizes_of_spin_moments_μB": {"Pu": 1.29}}, "list_of_orders": [{"order": "the ground state's order (spins opposed in 2/3 of the Pu–Pu pairs at 5.87 Å and 1/3 at 6.03 Å)", "energy_meV_per_magnetic_atom": -0.6}, {"order": "spins opposed in 2/3 of the Pu–Pu pairs at 5.87 Å and half at 6.03 Å", "energy_meV_per_magnetic_atom": -0.5}, {"order": "spins opposed in 2/3 of the Pu–Pu pairs at 5.87 Å and 2/3 at 6.03 Å", "energy_meV_per_magnetic_atom": -0.3}, {"order": "parallel spins", "energy_meV_per_magnetic_atom": 0}]}, "ground_state": {"method": "r²SCAN+U", "program": "dft", "energy_above_hull_meV_per_atom": 130}, "notes_on_the_results": {"notes": ["By their coarse meshes of k-points, the list's energies can be several meV off.", "The lowest orders that were compared lie within 1 meV per magnetic atom of each other, so in this method the crystal would order only below about 10 K, if at all, unless other pairs of spins couple more strongly.", "Spins are opposed in 2/3 of the Pu–Pu pairs at 5.87 Å and in 1/3 at 6.03 Å. The spins form (100) layers 1.7 to 3.4 Å apart, two up and two down.", "This is the lowest state found from seven collinear starts. The list's distances and energies, per Pu, are from rougher runs with fewer k-points, on the structure relaxed from parallel spins. With the full k-points, and relaxed only where that promised a gain, this state lies 0.6 meV per Pu below parallel spins. Relaxing this order promised next to no gain, so its structure is the one to which the parallel start relaxed. The list leaves out further states, from 0.0 up.", "The electrons with a U may settle in several states, and this is the lowest that a search found in this cell.", "The ground state's band edges weren't searched for again with spin–orbit coupling, so its gap with that may be too wide."]}}